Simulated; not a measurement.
{"formula": "BaMg3Sn2", "space_group": "C2/m", "property": "Mössbauer parameters", "of": {"nucleus": "119Sn"}, "method": {"name": "r²SCAN", "program": "dft", "known_error": "In our tests its isomer shifts missed 27 measured ones by 0.12 mm/s on average, and its splittings were typically a quarter off, and too large for tin(II)."}, "notes": ["The parameters are for atoms at rest. Velocities are for the γ ray of 23.87 keV. The splitting has the sign of eQVzz, for the excited level's tabulated quadrupole moment Q of −132 mb (Stone, IAEA, INDC(NDS)-0833, 2021). A site's number counts its element's sites in the structure's order.", "The isomer shift is against CaSnO₃ or SnO₂, from the density at the nucleus by a straight line that is fitted to the measured shifts of 27 sites. How well it ranks similar crystals hasn't been tested.", "Spin–orbit coupling is left out, which can move the gradients at and beside Sn. In our tests it moved some heavy elements' by next to nothing, and Bi's in Bi₂Se₃ by over half."], "structure": {"cell": {"a": 18.301, "b": 4.721, "c": 8.862, "beta": 115.18}, "sites": [["Ba", "4i", 0.1451, 0, 0.0613], ["Mg", "4i", 0.0449, 0, 0.382], ["Mg", "4i", 0.3179, 0, 0.5521], ["Mg", "4i", 0.4099, 0, 0.3398], ["Sn", "4i", 0.198, 0, 0.6875], ["Sn", "4i", 0.4846, 0, 0.8217]], "relaxed_in": "r²SCAN", "starting_structure": "a calculated one from the Alexandria database"}, "values": {"sites": {"Sn1": {"isomer_shift_mm_per_s": 1.94, "quadrupole_splitting_mm_per_s": -0.29, "Vzz_1e21_V_per_m2": 3.22, "asymmetry": 0.7, "Vzz_axis": "at 13° to its shortest bond (to Mg)"}, "Sn2": {"isomer_shift_mm_per_s": 1.96, "quadrupole_splitting_mm_per_s": -1.47, "Vzz_1e21_V_per_m2": 17.6, "asymmetry": 0.24, "Vzz_axis": "towards a neighbouring Sn"}}, "mean_isomer_shift_mm_per_s": 1.95}, "ground_state": {"method": "r²SCAN", "program": "dft", "energy_above_hull_meV_per_atom": 16, "magnetic_order": "none"}, "notes_on_the_results": {"notes": ["By Löwdin's projections, Sn1's valence shell holds 1.62 s and 4.05 p electrons, of which the p orbital along the axis of Vzz holds 1.34 electrons, and the two across it 1.36 each on average; Sn2's valence shell holds 1.56 s and 3.73 p electrons, of which the p orbital along the axis of Vzz holds 1.06 electrons, and the two across it 1.33 each on average. These counts move charge from anions to cations, so they compare only between sites with like neighbours, and to about 0.03 electron. In our tests such counts followed large changes of a gradient, but not always those of about 10%. In a few test crystals an s electron was worth about +3.6 mm/s of shift, and a p electron −0.4."]}, "run_times": {"this_property": ["r²SCAN single point with electric field gradients, 2 runs (12 atoms): 12 s (288 k-points) and 24 s (588 k-points) on 16 vCPUs (AMD EPYC).", "r²SCAN single point (12 atoms, 288 k-points): 19 s on 16 vCPUs (AMD EPYC).", "Together these used 15 vCPU-minutes."]}}